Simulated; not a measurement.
{"formula": "Sc3NiSi3", "space_group": "C2/m", "property": "pair of antisites", "of": {"defect": "Ni and Si on each other's sites", "charge": 0}, "method": {"name": "r²SCAN supercell, relaxed in a fixed cell", "program": "dft", "known_error": "It wasn't checked against measurement; in our tests larger cells changed it by up to 0.52 eV, and may change it by more where the two atoms aren't neighbours or leave their sites."}, "notes": ["Two nearby atoms of unlike elements, from among Ni, Sc and Si, were exchanged in a supercell of 70 atoms that repeats every 9.8 Å, and all atoms were relaxed in the fixed cell.", "An element's sites are numbered in the order in which the structure lists them."], "values": {"energy_to_exchange_two_nearby_atoms_eV": 1.72}, "structure": {"cell": {"a": 9.789, "b": 3.975, "c": 12.787, "beta": 110.3}, "sites": [["Sc", "4i", 0.0263, 0, 0.3795], ["Sc", "4i", 0.1002, 0, 0.9209], ["Sc", "4i", 0.2431, 0, 0.2266], ["Ni", "4i", 0.2555, 0, 0.5954], ["Si", "4i", 0.3664, 0, 0.4546], ["Si", "4i", 0.382, 0, 0.924], ["Si", "4i", 0.4596, 0, 0.7627]], "relaxed_in": "r²SCAN", "starting_structure": "a calculated one from the Materials Project"}, "ground_state": {"method": "r²SCAN", "program": "dft", "energy_above_hull_meV_per_atom": 0, "magnetic_order": "none"}, "notes_on_the_results": {"notes": ["The cheapest pair that stays exchanged is Ni–Si1 (2.29 Å), whose exchange takes 1.72 eV.", "The mean distance to the atoms that were nearest to each site goes from 2.34 to 2.41 Å with Si on Ni's site (3 Si and 1 Ni, which end at 2.23 to 2.57 Å) and from 2.36 to 2.41 Å with Ni on Si1's site (2 Si and 2 Ni, which end at 2.23 to 2.64 Å).", "A learned potential (PET-OMat) gave DFT its first guesses, and found no other low minimum by pushing the atoms around this pair, leaving aside any in which it goes back. Also relaxed: Ni–Si3 (2.37 Å), 0.16 eV higher; Ni–Si2 (3.95 Å), 0.35 eV higher; Ni–Si1 (2.40 Å), 0.57 eV higher; Sc3–Si3 (2.84 Å), 3.09 eV higher; Sc2–Si3 (4.63 Å), 4.97 eV higher; Sc2–Si3 (4.78 Å), 5.21 eV higher; Sc2–Si3 (4.72 Å) from its first guess, 5.26 eV higher; Sc2–Si3 (4.72 Å) from a pushed guess, 5.28 eV higher. Part of that comparison is only on the relaxation's coarser k-points. Ni–Sc1 (2.85 Å), Sc2–Si2 (2.93 Å) and Sc2–Si3 (2.83 Å) don't count, since on relaxing one of the two atoms goes back to its own site. Further pairs were relaxed only with that potential, which puts Ni–Sc3 (3.02 Å), Sc3–Si1 (2.74 Å), Sc3–Si2 (2.74 Å) and 15 more higher, though it can misrank them."]}, "run_times": {"this_property": ["The learned potential PET-OMat, relaxations of a supercell with an antisite pair, 2 runs (70 atoms): 50 s (3 defect positions) and 89 s (26 defect positions) on 16 vCPUs (AMD EPYC).", "r²SCAN relaxation in a fixed cell, 16 runs (70 atoms, 18 k-points): from 49 s (6 steps) to 5.5 min (spin-polarised, 7 steps) on 16 vCPUs (AMD EPYC), summing to 36 min.", "r²SCAN single point, 28 runs: from 50 s (14 atoms, 800 k-points) to 8.0 min (70 atoms, 18 k-points, spin-polarised) on 16 vCPUs, summing to 83 min.", "r²SCAN single point (14 atoms, 90 k-points): 19 s on 4 vCPUs (AMD EPYC).", "Together these used 32 vCPU-hours.", "Its runs, timed or not, include those on the perfect crystal."]}}